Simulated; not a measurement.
{"formula": "HgIn2S4", "space_group": "Fd-3m", "property": "relaxed structure and ground state", "method": {"name": "AM05", "program": "VASP 6.6.1", "in_general": "The crystal is relaxed with density functional theory in VASP, a plane-wave PAW code, using AM05, a GGA functional, with spin. DFT starts from a learned potential's guess (PET-MAD or PET-OMat) where that lies near the starting structure, and from the starting structure too where the guess goes far. A few collinear magnetic orders are tried wherever a moment survives, and the relaxation keeps the starting symmetry unless such an order lowers it. All this is at 0 K, for perfectly ordered crystals, without zero-point energy, spin–orbit coupling, a Hubbard U or long-range dispersion forces. VASP gives the energies, forces and stresses, and our own optimiser moves the atoms and the cell, with the stress corrected for the finite cutoff."}, "structure": {"origin_choice": 2, "cell": {"a": 10.898}, "sites": [["Hg", "8a", 0.125, 0.125, 0.125], ["In", "16d", 0.5, 0.5, 0.5], ["S", "32e", 0.26, 0.26, 0.26]], "relaxed_in": "AM05", "starting_structure": "a measured one from the Crystallography Open Database", "before_relaxation": {"space_group": "Fd-3m", "origin_choice": 2, "cell": {"a": 10.812}, "sites": [["Hg", "8a", 0.125, 0.125, 0.125], ["In", "16d", 0.5, 0.5, 0.5], ["S", "32e", 0.263, 0.263, 0.263]]}}, "values": {"volume_Å3_per_atom": 23.11, "density_g_per_cm3": 5.73, "band_gap_eV": 0.47, "least_direct_gap_eV": 0.72, "magnetic_order": "none"}, "measured": ["Measured at an unlisted temperature: a = 10.812 Å (Hahn and Klingler, Zeitschrift für anorganische und allgemeine Chemie, 1950; COD 9012324). The relaxed volume is 2.4% larger. In the measured cell, the relaxed fractional coordinates put every atom within 0.06 Å of its measured place."], "notes_on_the_results": {"notes": ["Relaxed HgIn₂S₄: space group Fd-3m, 14 atoms in the primitive cell, 23.11 Å³ per atom, 5.73 g/cm³", "Neighbours: Hg has 4 S at 2.55 Å [HgS₄ tetrahedron]. In has 6 S at 2.62 Å [InS₆ octahedron, angles 85 to 95°]. S has 1 Hg at 2.55 Å and 3 In at 2.62 Å. The shortest In–In distance is 3.85 Å.", "Elemental S couldn't be calculated in AM05, so there is no formation energy.", "Magnetism: no moments survive from a start with parallel spins.", "Band gap (AM05): 0.47 eV, indirect, from a point near k = (0.56, 0.56, 0) to Γ. The least direct gap is 0.72 eV, at Γ. Here k is in the reciprocal axes of the conventional cell."]}, "run_times": {"this_calculation": ["VASP, AM05 single point, 2 runs (14 atoms): 38 s (16 k-points, spin-polarised, light settings) and 57 s (4×4×4 k-mesh) on 16 vCPUs.", "The learned potential PET-OMat, finite-difference Hessian to precondition DFT's relaxation (14 atoms): 10 s on 4 vCPUs (AMD EPYC).", "VASP, AM05 relaxation (14 atoms, 3×3×3 k-mesh, 3 steps): 2.1 min on 16 vCPUs (AMD EPYC).", "VASP, AM05 single point with band energies (14 atoms, 4×4×4 k-mesh, bands at 42 k-points): 3.1 min on 16 vCPUs (AMD EPYC).", "Together these used 1.8 vCPU-hours."]}}